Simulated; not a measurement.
{"material": "amorphous SiO₂/largely crystalline HfO₂ with an oxide layer of 75% La and 25% Sm", "family": "dipole layers between amorphous silica and largely crystalline hafnia", "design": {"dopant": "La", "codopant": "Sm", "share": 25}, "added_cations_1e14_per_cm2": {"La": 5.44, "Sm": 1.81}, "method": "Learned potentials made this structure. NEP89 quenched the two films, and PET-MAD relaxed them, and then, with every mass set to 25 u, melted the middle of the stack at 5000 K, held it at 3200 K for 4.5 ps, cooled it to 1400 K in 9 ps and then to 100 K, and relaxed it. r²SCAN in our DFT code at 500 eV (PAW, Γ point, dipole correction) then relaxed it for up to 12 steps, towards 0.12 eV/Å. Atoms tagged 0 stayed where the potentials put them, and those tagged 2 moved as one body. The undoped stacks' and crystalline oxides' values were calculated beforehand in our DFT code, with the same PAW files. A threshold shift is the vacuum step of a blank, which is the same stack with a layer of HfO₂, less this stack's. The learned potential is poor for open 4f shells, so it melted Y in place of Sm, and only the DFT relaxation tells the two apart. There Sm is trivalent, with its 4f electrons held in the core, so their levels are left out of the gap.", "check_against_measurements": "This method missed its check: for six elements, differences between mean shifts were 0.32 V off, where 0.25 was allowed and predicting no change gives 0.44. That supports a large change's direction, and not its size. The other quantities are unchecked. No measured shift was compared for Sm.", "limits": "There is no silicon channel, gate metal or fixed charge, and the layer was put at the interface by hand. The potentials have no explicit long-range electrostatics. PET-MAD's energies favour large dipoles more than r²SCAN's do, so it probably exaggerates differences between layers. The slab's free faces can set its gap. The melt's height is fixed by an assumed volume for each oxide, which the added thickness mostly repeats.", "note": "This is one small glass. Its step scatters from glass to glass by 0.6 to 1.2 V, depending on the layer, so only the mean of many is a prediction. A state's shares are as our DFT code divides it among the atoms, and another division would give other shares.", "caution": "Some of these results are doubtful; see the notes after them.", "zero_of_the_shifts": "The blank only adds HfO₂ to HfO₂, which should shift nothing, yet its vacuum step lies 0.26 ± 0.05 V from that of the stack with no layer, for an unknown cause. So the zero of these shifts is unsure by about that much, and those from the blank were mostly more negative than the measured ones.", "threshold_shift_of_all_cells_V": {"mean": -0.629, "standard_error": 0.072, "cells": 127, "mean_from_the_stack_with_no_layer": -0.373}, "r2SCAN": {"vacuum_step_hafnia_less_silica_eV": -1.544, "slab_gap_eV": 4.108, "highest_filled_state_shares": {"O": 0.95, "Si": 0.02, "Hf": 0.0, "La": 0.03, "Sm": 0.0}, "lowest_empty_state_shares": {"O": 0.4, "Si": 0.0, "Hf": 0.6, "La": 0.0, "Sm": 0.0}, "threshold_shift_V": -0.278, "largest_force_left_eV_per_angstrom": 0.118, "dopants": {"La": {"effective_coordination_number": 5.18, "oxygen_bond_angstrom": 2.415, "share_of_its_oxygens_on_Si": 0.7, "share_of_its_oxygens_on_Hf": 0.41}, "Sm": {"effective_coordination_number": 5.8, "oxygen_bond_angstrom": 2.39, "share_of_its_oxygens_on_Si": 0.54, "share_of_its_oxygens_on_Hf": 0.69}}, "Si_O_Si_bridges": 36, "oxygens_on_one_Si": 24, "O_O_bonds": 0}, "structure_from_the_learned_potentials": {"cell_angstrom": [10.5, 10.5, 29.0], "elements": "O O Si O O O O O O Si Si Si Si O O Si O Si O O O Si Si O O Si O O Si O O O O Si O Si Si O O Si O O O O O O O O Si O O O Si O O O O Si Si Si Si O Si Si O O O O O Si O O Hf O O Hf O Hf Hf O O O Hf Hf O O Hf O Hf O Hf O O O Hf O Hf O O O O O Hf O O O O O O O O O O O O O O O O Hf O O Hf Hf O O O Hf O O Hf Hf O O O Hf O O Hf Hf O Hf Hf Hf O O O La O O La O Sm O O O La La Sm La La O O O", "tags": "11001001010010001110111011101010100111100110100101100101011000010011101021212121212121112222221211111221222211121111211111121122221122221221212211111111111111111111", "positions_angstrom": [[8.941, 4.219, 10.867], [4.328, 8.405, 9.749], [0.344, 5.976, 6.036], [9.718, 9.804, 5.225], [2.771, 2.291, 8.887], [4.152, 6.838, 7.723], [7.251, 0.693, 5.109], [8.986, 6.796, 11.189], [0.529, 8.757, 7.344], [7.448, 0.45, 10.963], [0.458, 9.596, 8.716], [3.5, 6.407, 6.296], [10.414, 10.21, 14.645], [6.832, 5.11, 6.586], [0.654, 3.058, 7.768], [5.507, 4.121, 6.455], [6.865, 10.276, 9.613], [3.366, 7.148, 14.985], [7.843, 5.619, 8.975], [6.113, 8.684, 7.729], [0.441, 2.435, 10.305], [4.116, 3.231, 9.168], [8.071, 5.6, 10.624], [4.323, 5.068, 5.84], [3.387, 5.958, 16.226], [3.071, 9.095, 10.62], [0.716, 10.446, 13.271], [5.189, 3.599, 7.963], [1.161, 2.065, 8.885], [5.562, 2.706, 5.583], [6.615, 5.687, 11.421], [8.28, 10.356, 7.313], [9.237, 6.316, 14.564], [6.818, 10.139, 7.996], [4.544, 0.043, 5.193], [9.491, 2.723, 11.053], [8.247, 4.198, 16.998], [6.11, 0.92, 11.919], [9.71, 9.278, 9.636], [5.759, 1.071, 5.746], [3.595, 9.379, 7.344], [3.958, 1.4, 14.883], [4.972, 2.202, 10.097], [9.48, 6.137, 6.966], [3.67, 0.028, 11.095], [8.721, 3.647, 7.317], [3.735, 7.748, 5.334], [1.767, 9.286, 9.687], [0.486, 8.895, 5.71], [8.286, 1.764, 10.51], [0.542, 4.354, 14.132], [1.92, 6.02, 6.514], [4.563, 8.34, 8.148], [0.889, 9.532, 15.76], [1.916, 9.595, 5.265], [3.698, 4.55, 9.982], [0.292, 7.362, 5.14], [4.203, 2.724, 14.011], [4.601, 1.319, 11.377], [8.717, 0.44, 5.841], [3.476, 9.358, 5.715], [0.119, 4.393, 5.558], [10.071, 3.192, 6.552], [9.515, 4.716, 14.476], [9.642, 1.796, 5.84], [0.574, 0.648, 8.34], [3.773, 8.544, 15.652], [9.785, 2.348, 12.594], [9.844, 1.166, 15.088], [8.234, 5.179, 7.454], [8.248, 10.131, 12.074], [5.866, 0.78, 7.342], [6.812, 5.627, 22.364], [6.84, 2.712, 19.934], [5.063, 6.74, 22.073], [6.512, 6.363, 18.254], [6.81, 4.254, 23.836], [4.923, 3.494, 19.743], [1.564, 2.963, 23.464], [4.776, 7.454, 18.819], [3.314, 4.254, 23.835], [6.802, 0.066, 20.185], [8.563, 8.213, 23.46], [1.836, 4.488, 15.857], [1.566, 9.468, 21.877], [8.205, 4.099, 13.797], [8.485, 3.927, 19.856], [8.21, 2.834, 17.869], [3.312, 5.627, 22.362], [3.312, 9.504, 23.836], [10.313, 0.38, 22.36], [10.313, 4.256, 23.837], [3.313, 1.813, 23.891], [6.813, 7.063, 23.889], [1.458, 9.394, 19.712], [1.564, 4.218, 21.88], [10.394, 6.646, 18.548], [10.347, 5.375, 20.183], [6.633, 7.271, 16.461], [6.981, 5.384, 20.172], [5.687, 3.338, 14.004], [8.561, 4.218, 21.881], [8.563, 2.963, 23.464], [9.454, 7.927, 17.235], [10.313, 1.815, 23.888], [3.312, 7.062, 23.886], [5.063, 1.492, 22.074], [10.313, 7.066, 23.888], [9.467, 3.988, 15.994], [10.343, 0.14, 20.248], [1.814, 7.538, 18.692], [8.561, 9.468, 21.876], [8.522, 0.012, 18.106], [10.316, 2.904, 19.483], [5.59, 10.023, 17.9], [3.416, 9.908, 20.066], [8.562, 6.742, 22.072], [0.584, 6.007, 16.692], [7.232, 8.088, 19.199], [6.698, 1.299, 18.171], [4.999, 4.963, 18.364], [4.967, 2.174, 18.172], [0.079, 7.582, 15.53], [6.812, 0.377, 22.363], [3.15, 5.34, 20.225], [3.152, 2.626, 20.101], [10.312, 9.506, 23.83], [1.564, 8.213, 23.46], [5.062, 9.465, 21.879], [1.564, 1.494, 22.073], [8.64, 9.452, 19.801], [1.603, 3.78, 19.884], [5.064, 4.216, 21.878], [6.814, 1.813, 23.89], [6.813, 9.504, 23.835], [5.063, 8.211, 23.462], [10.176, 8.152, 19.85], [8.562, 1.494, 22.072], [3.312, 0.377, 22.364], [3.29, 6.145, 18.347], [1.562, 6.743, 22.071], [5.267, 9.2, 19.704], [10.312, 5.628, 22.364], [5.064, 2.962, 23.462], [1.508, 2.54, 16.049], [2.028, 4.469, 18.02], [7.026, 0.886, 16.091], [7.61, 1.771, 13.997], [8.623, 5.322, 18.174], [1.624, 0.076, 18.158], [4.322, 6.19, 11.325], [2.76, 7.98, 11.702], [1.148, 2.169, 13.705], [4.39, 6.589, 13.822], [9.207, 9.069, 14.63], [1.786, 7.054, 14.548], [10.046, 8.643, 11.714], [3.495, 0.08, 16.632], [7.624, 9.174, 16.514], [10.443, 1.48, 17.525], [6.491, 5.675, 14.375], [6.847, 4.691, 16.48], [3.038, 3.821, 14.3], [3.774, 2.213, 12.467]]}, "structure_after_r2SCAN": {"cell_angstrom": [10.5, 10.5, 29.0], "elements": "O O Si O O O O O O Si Si Si Si O O Si O Si O O O Si Si O O Si O O Si O O O O Si O Si Si O O Si O O O O O O O O Si O O O Si O O O O Si Si Si Si O Si Si O O O O O Si O O Hf O O Hf O Hf Hf O O O Hf Hf O O Hf O Hf O Hf O O O Hf O Hf O O O O O Hf O O O O O O O O O O O O O O O O Hf O O Hf Hf O O O Hf O O Hf Hf O O O Hf O O Hf Hf O Hf Hf Hf O O O La O O La O Sm O O O La La Sm La La O O O", "tags": "11001001010010001110111011101010100111100110100101100101011000010011101021212121212121112222221211111221222211121111211111121122221122221221212211111111111111111111", "positions_angstrom": [[9.083, 4.014, 10.819], [4.363, 8.392, 9.744], [0.344, 5.976, 6.036], [9.718, 9.804, 5.225], [2.848, 2.235, 8.749], [4.152, 6.838, 7.723], [7.251, 0.693, 5.109], [9.101, 6.566, 11.213], [0.529, 8.757, 7.344], [7.603, 0.282, 10.929], [0.458, 9.596, 8.716], [3.5, 6.407, 6.296], [10.786, 9.846, 14.494], [6.832, 5.11, 6.586], [0.654, 3.058, 7.768], [5.507, 4.121, 6.455], [6.926, 10.176, 9.601], [3.899, 6.854, 14.975], [7.889, 5.532, 9.006], [6.113, 8.684, 7.729], [0.65, 2.381, 10.292], [4.186, 3.115, 9.165], [8.185, 5.383, 10.634], [4.323, 5.068, 5.84], [3.91, 5.612, 16.141], [3.078, 8.996, 10.619], [1.048, 10.065, 13.097], [5.189, 3.599, 7.963], [1.246, 2.042, 8.821], [5.562, 2.706, 5.583], [6.771, 5.409, 11.483], [8.28, 10.356, 7.313], [9.805, 5.979, 14.457], [6.818, 10.139, 7.996], [4.544, 0.043, 5.193], [9.679, 2.537, 11.025], [8.931, 3.671, 16.843], [6.25, 0.741, 11.839], [9.724, 9.231, 9.632], [5.759, 1.071, 5.746], [3.595, 9.379, 7.344], [4.512, 1.054, 14.704], [5.028, 1.976, 9.974], [9.48, 6.137, 6.966], [3.69, -0.094, 11.169], [8.721, 3.647, 7.317], [3.735, 7.748, 5.334], [1.779, 9.266, 9.688], [0.486, 8.895, 5.71], [8.483, 1.567, 10.478], [1.09, 4.036, 13.916], [1.92, 6.02, 6.514], [4.563, 8.34, 8.148], [1.235, 9.258, 15.674], [1.916, 9.595, 5.265], [3.8, 4.357, 10.099], [0.292, 7.362, 5.14], [4.685, 2.431, 13.924], [4.753, 1.128, 11.298], [8.717, 0.44, 5.841], [3.476, 9.358, 5.715], [0.119, 4.393, 5.558], [10.071, 3.192, 6.552], [10.06, 4.384, 14.313], [9.642, 1.796, 5.84], [0.574, 0.648, 8.34], [4.371, 8.225, 15.649], [10.064, 2.034, 12.507], [10.203, 0.775, 14.966], [8.234, 5.179, 7.454], [8.378, 9.96, 12.068], [5.866, 0.78, 7.342], [7.527, 4.907, 22.212], [7.526, 2.1, 19.742], [5.778, 6.02, 21.922], [7.165, 5.74, 18.1], [7.526, 3.534, 23.685], [5.581, 2.93, 19.579], [2.28, 2.243, 23.313], [5.446, 6.835, 18.751], [4.029, 3.534, 23.683], [7.521, -0.589, 20.081], [9.278, 7.494, 23.308], [2.314, 4.053, 15.749], [2.281, 8.749, 21.726], [8.703, 3.793, 13.718], [9.195, 3.289, 19.687], [8.924, 2.276, 17.658], [4.027, 4.907, 22.21], [4.027, 8.784, 23.684], [11.028, -0.34, 22.208], [11.028, 3.537, 23.685], [4.028, 1.093, 23.739], [7.528, 6.343, 23.737], [2.176, 8.796, 19.557], [2.279, 3.498, 21.729], [11.058, 6.07, 18.432], [11.047, 4.721, 20.043], [7.103, 6.676, 16.33], [7.638, 4.713, 20.024], [6.181, 2.992, 13.841], [9.276, 3.498, 21.73], [9.278, 2.243, 23.312], [10.055, 7.447, 17.203], [11.028, 1.095, 23.737], [4.027, 6.343, 23.735], [5.778, 0.772, 21.922], [11.028, 6.346, 23.736], [10.142, 3.613, 15.81], [11.039, -0.509, 20.088], [2.498, 6.947, 18.617], [9.276, 8.748, 21.724], [9.146, -0.521, 17.968], [10.999, 2.252, 19.328], [6.26, 9.469, 17.817], [4.118, 9.342, 19.983], [9.277, 6.023, 21.921], [1.174, 5.624, 16.534], [7.896, 7.479, 19.024], [7.387, 0.76, 18.048], [5.637, 4.361, 18.16], [5.624, 1.608, 18.008], [0.614, 7.225, 15.433], [7.528, -0.342, 22.212], [3.89, 4.653, 20.08], [3.822, 2.01, 19.868], [11.027, 8.786, 23.678], [2.279, 7.493, 23.309], [5.778, 8.745, 21.728], [2.279, 0.775, 21.922], [9.336, 8.82, 19.616], [2.265, 3.158, 19.713], [5.779, 3.496, 21.727], [7.529, 1.093, 23.738], [7.528, 8.784, 23.684], [5.778, 7.491, 23.311], [10.865, 7.519, 19.764], [9.278, 0.774, 21.921], [4.028, -0.342, 22.213], [3.957, 5.58, 18.221], [2.278, 6.023, 21.92], [5.964, 8.583, 19.577], [11.027, 4.909, 22.213], [5.779, 2.242, 23.31], [2.009, 2.082, 15.831], [2.577, 3.992, 17.882], [7.481, 0.398, 15.981], [8.028, 1.4, 13.91], [9.31, 4.75, 18.058], [2.359, -0.518, 18.014], [4.466, 6.078, 11.338], [2.756, 7.798, 11.611], [1.633, 1.804, 13.421], [4.859, 6.358, 13.734], [9.657, 8.638, 14.437], [2.338, 6.839, 14.499], [10.217, 8.404, 11.639], [4.276, -0.185, 16.58], [8.111, 8.63, 16.364], [11.113, 0.818, 17.316], [6.943, 5.263, 14.238], [7.521, 4.154, 16.359], [3.656, 3.592, 14.348], [4.02, 2.073, 12.418]]}, "notes_on_the_results": {"known_limit": "Where our DFT code holds a lanthanide's 4f shell in the core, it uses pslibrary's PAW files with an added f projector. That projector was set by agreement with VASP, so a repeat in VASP isn't wholly independent. "}, "run_times": ["melt and quench of 2 cells with the learned potential PET-MAD, 64 runs (164 atoms): 2,258 to 6,462 s each on 4 vCPUs (AMD EPYC, Intel Xeon).", "r²SCAN relaxation in our DFT code, 128 runs (164 atoms): 135 to 974 s each on 16 vCPUs (AMD EPYC, Intel Xeon).", "HSE06 single point in our DFT code, 4 runs (164 atoms): 419 to 680 s each on 16 vCPUs (AMD EPYC, Intel Xeon)."]}